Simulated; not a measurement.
{"material": "Ni2NbAl", "structure_type": "Heusler", "space_group": "Fm-3m (225)", "method": "Plane-wave PAW DFT, on a perfect, fully ordered crystal. r²SCAN, PBEsol and RPBE each relaxed it at 0 K within its space group, and searched its primitive cell for a lower electronic or magnetic state. Each keeps its own lattice. The main method is r²SCAN, whose lattice and moments any further method takes, with no such search. Spin–orbit coupling is left out unless it's named. The linearised Boltzmann equation was solved with harmonic phonons and their couplings from density-functional perturbation theory. It leaves out thermal expansion, anharmonicity, defects, and scattering by other electrons or by spins. A mean resistivity is that of the mean conductivity. A mean free path is the Fermi surface's ρλ over the resistivity, unless it's weighted by the current.", "lab_check": "This method missed its lab check. At room temperature the main method differed from the measured phonon-limited resistivities of 10 compounds by a factor of 1.6 on average (7 too low). Studies of one compound can differ by 70%. It differed from 16 less certain values, most of which include defects' resistance, by a factor of 1.9 on average (15 too low).", "conventional_cell_by_method": {"r²SCAN": {"a_A": 5.9484}, "PBEsol": {"a_A": 5.9265}, "RPBE": {"a_A": 6.0362}}, "primitive_cell_in_r²SCAN": {"vectors_A": [[0.0, 2.9742, 2.9742], [2.9742, 0.0, 2.9742], [2.9742, 2.9742, 0.0]], "fractional_sites": [["Al", 0.0, 0.0, 0.0], ["Nb", 0.5, 0.5, 0.5], ["Ni", 0.75, 0.75, 0.75], ["Ni", 0.25, 0.25, 0.25]]}, "doubts": ["Some of these results are doubtful; see the notes after them."], "no_result_at_295_K": {"r²SCAN": "Its harmonic phonons have imaginary modes, of up to 6.1i meV, beside which the resistivity has no converged value. With any such modes left out, the bulk's mean came to 98.5 µΩ cm at 295 K, which may be far off.", "PBEsol": "Its harmonic phonons have imaginary modes, of up to 6.6i meV, beside which the resistivity has no converged value. With any such modes left out, the bulk's mean came to 104 µΩ cm at 295 K, which may be far off.", "RPBE": "Its harmonic phonons have imaginary modes, of up to 5.1i meV, beside which the resistivity has no converged value. With any such modes left out, the bulk's mean came to 98.4 µΩ cm at 295 K, which may be far off.", "r²SCAN with spin–orbit coupling": "Its harmonic phonons have imaginary modes, of up to 6.1i meV, beside which the resistivity has no converged value. With any such modes left out, the bulk's mean came to 98.1 µΩ cm at 295 K, which may be far off."}, "no_result_at_373_K": {"r²SCAN": "Its harmonic phonons have imaginary modes, of up to 6i meV, beside which the resistivity has no converged value. With any such modes left out, the bulk's mean came to 124 µΩ cm at 373 K, which may be far off.", "PBEsol": "Its harmonic phonons have imaginary modes, of up to 6.5i meV, beside which the resistivity has no converged value. With any such modes left out, the bulk's mean came to 131 µΩ cm at 373 K, which may be far off.", "RPBE": "Its harmonic phonons have imaginary modes, of up to 4.9i meV, beside which the resistivity has no converged value. With any such modes left out, the bulk's mean came to 125 µΩ cm at 373 K, which may be far off.", "r²SCAN with spin–orbit coupling": "Its harmonic phonons have imaginary modes, of up to 5.9i meV, beside which the resistivity has no converged value. With any such modes left out, the bulk's mean came to 124 µΩ cm at 373 K, which may be far off."}, "no_result_at_673_K": {"r²SCAN": "Its harmonic phonons have imaginary modes, of up to 5.2i meV, beside which the resistivity has no converged value. With any such modes left out, the bulk's mean came to 222 µΩ cm at 673 K, which may be far off.", "PBEsol": "Its harmonic phonons have imaginary modes, of up to 5.8i meV, beside which the resistivity has no converged value. With any such modes left out, the bulk's mean came to 230 µΩ cm at 673 K, which may be far off.", "RPBE": "Its harmonic phonons have imaginary modes, of up to 4.1i meV, beside which the resistivity has no converged value. With any such modes left out, the bulk's mean came to 222 µΩ cm at 673 K, which may be far off.", "r²SCAN with spin–orbit coupling": "Its harmonic phonons have imaginary modes, of up to 5.2i meV, beside which the resistivity has no converged value. With any such modes left out, the bulk's mean came to 223 µΩ cm at 673 K, which may be far off."}, "notes_on_the_results": {"doubts": ["In PBEsol the program warned that its phonons hadn't converged with their meshes.", "Its lattice has imaginary harmonic phonons at 295 K in r²SCAN, PBEsol, RPBE and r²SCAN with spin–orbit coupling, of up to 6.6i meV. Whether the real crystal keeps this structure wasn't calculated."]}, "run_times": ["r²SCAN relaxation of the crystal, with a search for lower electronic states, in the DFT code (4 atoms): 35 s on 32 vCPUs (AMD EPYC).", "PBEsol relaxation of the crystal, with a search for lower electronic states, in the DFT code (4 atoms): 36 s on 32 vCPUs (AMD EPYC).", "RPBE relaxation of the crystal, with a search for lower electronic states, in the DFT code (4 atoms): 18 s on 32 vCPUs (AMD EPYC).", "r²SCAN phonons and phonon-limited resistivity, in the DFT code, 3 runs (4 atoms): 218 to 933 s each on 32 vCPUs (AMD EPYC).", "PBEsol phonons and phonon-limited resistivity, in the DFT code, 2 runs (4 atoms): 232 to 336 s each on 32 vCPUs (AMD EPYC, Intel Xeon).", "RPBE phonons and phonon-limited resistivity, in the DFT code, 2 runs (4 atoms): 226 to 248 s each on 32 vCPUs (AMD EPYC).", "r²SCAN with spin–orbit coupling phonons and phonon-limited resistivity, in the DFT code, 2 runs (4 atoms): 977 to 1,536 s each on 32 vCPUs (AMD EPYC)."]}